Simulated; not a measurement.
{"formula": "SrIrGa", "space_group": "P4/nmm", "property": "plasma frequency and Fermi velocity", "method": {"name": "r²SCAN", "program": "The DFT code and BoltzTraP2 26.3.1", "known_error": "In our tests on 28 metals, its plasma frequencies missed the measured ones by 13% in the median and were mostly too high, most of all in the magnets Fe and FeSn, at 1.7 and 2.6 times the measured."}, "notes": ["BoltzTraP2 interpolated the bands from 2277 irreducible k-points. The sums over the Fermi surface are at 300 K, without spin–orbit coupling. The plasma frequency is Drude's, unscreened. All electrons are taken to have one mean free path λ, which isn't calculated. Correlations that make electrons heavier are left out."], "caution": "Some of these results are doubtful; see the notes after them.", "values": {"plasma_frequency_eV": 0.57, "rms_fermi_velocity_1e5_m_per_s": 1.85, "resistivity_times_mean_free_path_1e-16_ohm_m2": 318, "lowest_plasma_frequency_eV": 0.45, "highest_plasma_frequency_eV": 0.62, "resistivity_times_mean_free_path_along_best_axis_1e-16_ohm_m2": 276, "resistivity_times_mean_free_path_along_worst_axis_1e-16_ohm_m2": 455}, "structure": {"origin_choice": 2, "cell": {"a": 4.381, "c": 7.452}, "sites": [["Sr", "2c", 0.25, 0.25, 0.3059], ["Ir", "2a", 0.75, 0.25, 0], ["Ga", "2c", 0.25, 0.25, 0.8329]], "relaxed_in": "r²SCAN", "starting_structure": "a calculated one from the Open Quantum Materials Database"}, "ground_state": {"method": "r²SCAN", "program": "dft", "energy_above_hull_meV_per_atom": 0, "magnetic_order": "none"}, "notes_on_the_results": {"notes": ["The plasma frequency is 0.62 eV in the ab plane and 0.45 along c, with a root mean square of 0.57. On their own k-mesh, these sums have 0.088 states per eV and atom at the Fermi level.", "The resistivity times λ is 276 × 10⁻¹⁶ Ω m² in the ab plane and 455 along c, with a harmonic mean of 318.", "In this method it has few carriers, whose number rests on a slight overlap of the bands, so these figures are only rough.", "The remaining notes are on the crystal's structure and ground state.", "The ground state's bands, in r²SCAN, touch or overlap only slightly, and that functional can close a real gap.", "Spin–orbit coupling takes the ground state's density of states at the Fermi level from 0.12 to 0.26 per eV per atom."]}, "run_times": {"this_property": ["r²SCAN single point with band energies, 2 runs (6 atoms, 300 k-points): 13 s (bands at 65 k-points) and 14 s (bands at 147 k-points) on 4 vCPUs (AMD EPYC).", "r²SCAN single point with band energies, 7 runs (6 atoms, 300 k-points): from 7 s (bands at 354 k-points) to 23 s (bands at 2,277 k-points) on 16 vCPUs (AMD EPYC), summing to 83 s.", "BoltzTraP2, band interpolation and Boltzmann transport, 5 runs (6 atoms, 5 bands): from 4 s (65 irreducible k-points) to 37 s (2,277 irreducible k-points) on 4 vCPUs (AMD EPYC), summing to 58 s.", "Together these used 28 vCPU-minutes."]}}